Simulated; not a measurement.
{"formula": "Mg14VZn", "space_group": "P-6m2", "property": "orbital make-up of the electronic states", "method": {"name": "r²SCAN, with Löwdin's projections of the states", "program": "our DFT code", "known_error": "In our tests on 61 crystals, our DFT code and VASP agreed within 0.05 eV on a centre and 1 point on a share nine times in ten, but another choice of orbitals often changes a share by 10 to 60% of itself, and typically moves a centre by 0.1 eV, or by 0.3 for an early metal's d and 0.7 for a metal's p."}, "notes": ["Our DFT code projects the states on free atoms' orbitals, made orthogonal by Löwdin's method, and our own script averages over energy, so counts and shares are approximate.", "A shell's centre is the mean energy of the middle 80% of its filled states, over all its element's atoms, and its marks are the means around their 10% and 90% points. Its count includes its share of the bonds, so a formally empty shell has one too.", "In our tests against measurement (in arXiv:1505.05245 and arXiv:2007.11150), r²SCAN put the d states of Zn and Cd 1.6 to 3.2 eV too high.", "Energies are from the Fermi level, and states are counted down to −17 eV. A shell may have gaps between its marks, so its centre is a mean and needn't be a level. Weight in a distant band can pull a mark far out, and the centre too.", "Densities of states are of both spins, and are converged to about 5%, except beside narrow peaks and in dips. Those at the Fermi level are averaged over about 0.1 eV, so beside a steep edge they take in its tail.", "The remaining notes are on the crystal's structure and ground state.", "r²SCAN can give a metal moments that are too large, or that the real one lacks, and can choose the wrong order."], "caution": "Some of these results are doubtful; see the notes after them.", "values": {"filled_shells": {"V 3d": {"electrons_per_atom": 4.2, "centre_eV": -1.05, "lower_mark_eV": -2.2, "upper_mark_eV": -0.4}, "Zn 3d": {"electrons_per_atom": 10.0, "centre_eV": -7.36, "lower_mark_eV": -7.4, "upper_mark_eV": -7.3}}, "states_at_the_fermi_level_per_eV_per_atom": 0.33, "mean_states_per_eV_per_atom_in_ranges_from_the_fermi_level": {"−1.5 to 0 eV": 0.49, "−0.3 to 0 eV": 0.35, "0 to 0.3 eV": 0.35, "0 to 1.5 eV": 0.42}, "shares_at_the_fermi_level_percent": {"V 3d": 13, "the rest": 86}, "states_at_the_fermi_level_per_eV_per_atom_of_its_element": {"V 3d": 0.7, "Zn 3d": 0.003}}, "structure": {"cell": {"a": 6.273, "c": 10.006}, "sites": [["Mg", "2g", 0, 0, 0.2487], ["Mg", "3j", 0.8322, 0.1678, 0], ["Mg", "3k", 0.8343, 0.1657, 0.5], ["Mg", "6n", 0.4954, 0.5046, 0.2512], ["V", "1c", "1/3", "2/3", 0], ["Zn", "1d", "1/3", "2/3", 0.5]], "relaxed_in": "r²SCAN", "starting_structure": "a calculated one from the Alexandria database"}, "ground_state": {"method": "r²SCAN", "program": "our DFT code", "energy_above_hull_meV_per_atom": 56, "magnetic_order": "antiferromagnetic"}, "notes_on_the_results": {"notes": ["Within 1.5 eV of the Fermi level the density of states, per eV and atom and averaged over about 0.1 eV, is highest (0.58) at −1.20 eV. Within 1.5 eV of the Fermi level it is lowest (0.33) at the Fermi level.", "The rest of the states lies in shells that aren't named, such as most elements' outer s, or in no orbital, as between the atoms. At the Fermi level it is so large that the named shells are a poor description. Most metals' empty p shells aren't projected on, so their neighbours' counts and shares take in part of that weight.", "The remaining notes are on the crystal's structure and ground state.", "A non-collinear magnetic order, of which none was calculated, is likely to be lower.", "In its magnetic order, a distortion strains the crystal by up to 0.2% and shifts atoms by up to 0.02 Å, which is averaged out in the structure that is given."]}, "run_times": {"this_property": ["Our DFT code, r²SCAN single point with density of states (32 atoms, 6×6×6 k-mesh, 11×11×11 k-mesh for the density of states, spin-polarised): 5.7 min on 16 vCPUs (AMD EPYC)."]}}